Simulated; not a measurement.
{"formula": "GdBiV2O8", "space_group": "I-4m2", "property": "band gap", "method": {"name": "HSE06, without phonons or spin–orbit coupling, but for the values that name the coupling", "program": "dft", "known_error": "In our tests on 35 oxides of early transition metals to which it gave over 4 eV, HSE06's gap was always wider than the measured one, mostly an edge of absorption, by 1.0 eV on average."}, "notes": ["The least direct gap is taken within one spin.", "HSE06's band edges were sought on its k-mesh, at points where the ground state's bands lie at or near their edges, and where its own levels pointed to a narrower gap. So a place that symmetry doesn't fix is usually taken from those bands, and is only rough.", "That is with the moments along c, and is only an estimate, since a magnet's band edges may be other states in the two methods.", "Coordinates of k are in the reciprocal axes of the conventional cell.", "The remaining notes are on the crystal's structure and ground state.", "r²SCAN can choose the wrong magnetic order, or give one to a crystal that really has none."], "caution": "The crystal's structure or ground state is in some doubt; see the notes after the results.", "structure": {"cell": {"a": 7.261, "c": 6.39}, "sites": [["Gd", "2a", 0, 0, 0], ["Bi", "2c", 0, 0.5, 0.25], ["V", "2b", 0, 0, 0.5], ["V", "2d", 0, 0.5, 0.75], ["O", "8i", 0.1798, 0, 0.6726], ["O", "8i", 0.3168, 0, 0.0811]], "relaxed_in": "r²SCAN", "starting_structure": "a calculated one, made by putting other elements into a structure from the Materials Project or the Crystallography Open Database and relaxing it with the learned potential PET-OMat"}, "values": {"band_gap_eV": 4.12, "gap_type": "indirect", "valence_top_at": "zone-boundary point k = (0.5, 0.5, 0.5)", "conduction_bottom_at": "Γ", "least_direct_gap_eV": 4.47, "least_direct_gap_at": "near k = (0.4, 0.4, 0.5)", "band_gap_with_spin_orbit_eV": 4.08}, "measured": ["Measured on GdV2BiO8 (alloy, I41/amd): band gap 2.6 eV (diffuse reflectance)."], "ground_state": {"method": "r²SCAN", "program": "dft", "energy_above_hull_meV_per_atom": 2, "band_gap_eV": 3.11, "band_gap_with_spin_orbit_eV": 3.08, "magnetic_order": "ferromagnetic", "kind_of_order_is_decided_in_this_method": false}, "notes_on_the_results": {"notes": ["Both edges belong to the majority spin.", "The gap with spin–orbit coupling is HSE06's, less the 0.04 eV that the coupling takes from the gap in r²SCAN on this structure.", "The remaining notes are on the crystal's structure and ground state.", "The magnetic order is undecided, since the lowest states are too close to rank with confidence."]}, "run_times": {"this_property": ["HSE06 single point with band energies (12 atoms, 3×3×3 k-mesh, bands at 8 k-points, spin-polarised): 29 s on 16 vCPUs (Intel Xeon)."]}}